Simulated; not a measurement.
{"formula": "InSbTe2", "space_group": "P2_1/m", "property": "optical response and colour of a metal", "method": {"name": "r²SCAN+rVV10", "program": "dft", "known_error": "In our tests on 21 metals, its reflectance near 633 nm missed the measured one by 4 percentage points in the median, but by 19 to 28 in copper, TiN and AuAl₂, and in an earlier test by 38 in VN."}, "notes": ["The spectrum is that of independent particles, without local fields or spin–orbit coupling. The free electrons' damping isn't calculated, but taken as 0.1 eV. The transitions between bands are smeared by 0.1 eV, and their lifetimes, which would smooth peaks and dips, are left out.", "Local fields would change ε most for light polarised perpendicular to its layers.", "The lowest plasmon is taken as the first energy at which ε₁ rises through zero with an ε₂ under 2, or under 5 if that zero is sharp. The strongest peak of energy loss can lie far higher. Over 8 eV ε₁ often grazes zero, so the plasmon can be many eV wide, and another zero could have counted. Its energy hasn't been tested against measurement."], "values": {"unscreened_plasma_energy_of_free_electrons_eV": 3.01, "least_unscreened_plasma_energy_over_polarisations_eV": 0.82, "polarisation_of_plasmon_and_onset": "in the direction in which the crystal conducts best", "lowest_plasmon_eV": 14.92, "interband_onset_eV": null, "reflectance_percent": {"450 nm": 65, "550 nm": 65, "633 nm": 69, "650 nm": 70}, "permittivity_at_633_nm": {"ε1": -4.2, "ε2": 17}, "interband_ε2": {"0.5 eV": 57, "0.75 eV": 102, "1 eV": 116, "1.25 eV": 35, "1.5 eV": 19, "2 eV": 17, "3 eV": 15, "5 eV": 3.9}, "plasmonic_quality_−ε1/ε2_at_633_nm": 0.25, "colour_CIELAB": {"L*": 85, "a*": 2, "b*": 1, "C*": 2}, "sunlight_absorbed_by_an_opaque_piece_percent": 31, "daylight_through_a_10_nm_film_percent": 20, "width_of_hyperbolic_range_eV": 0.86, "absorption_of_a_small_sphere_in_water_um2_per_um3": {"400 to 700 nm": 13, "700 to 1350 nm": 1.8}, "mean_interband_ε2_from_800_to_2500_nm": 71}, "structure": {"cell": {"a": 4.458, "b": 4.457, "c": 12.799, "beta": 99.96}, "sites": [["In", "2e", 0.0658, 0.25, 0.1288], ["Sb", "2e", 0.3209, 0.25, 0.6427], ["Te", "2e", 0.1882, 0.25, 0.3755], ["Te", "2e", 0.4322, 0.25, 0.8671]], "relaxed_in": "r²SCAN+rVV10", "starting_structure": "a calculated one from the Alexandria database"}, "ground_state": {"method": "r²SCAN+rVV10", "program": "dft", "energy_above_hull_meV_per_atom": 108, "magnetic_order": "none"}, "notes_on_the_results": {"notes": ["A reflectance is a flat surface's at normal incidence, and the colour is that of its mirror reflection in daylight. They and ε are means over polarisations. The film is free-standing, and the sunlight is AM1.5G. The sphere is far smaller than the wavelength, and a value for a range is a mean over photon energy.", "The crystal is so anisotropic that the film is calculated from the whole tensor of ε, and not from its mean. The film's value is the daylight that passes through flat grains which are much wider than the wavelength, averaged over all their orientations, for unpolarised light that falls face on. A single crystal 10 nm thick would pass 18 to 26%, depending on its orientation. A film whose grains are far smaller than its thickness would pass 20%, by Bruggeman's effective medium. We haven't tested either model of the grains against a measured film, and grains of a size between them can give a value outside both.", "The free electrons' plasma energy is 3.01 eV (3.7 along a, 3.6 along b and 0.8 perpendicular to the ab plane). The plasmon is given for light polarised in the direction in which the crystal conducts best. That polarisation's ε₁ first rises through zero at 0.33 eV, but with an ε₂ of 70 that is too damped to count as a plasmon. The lowest zero that is sharp, or has little loss, is the plasmon at 14.92 eV.", "Up to 8 eV, the mean ε₂ of the transitions between bands has local peaks of 135 at 0.9 eV, 21 at 2.4 eV and 4.9 at 6.8 eV. For light polarised in the direction in which the crystal conducts best, the ε₂ of the transitions between bands is already over 1 at 0.3 eV, the lowest energy that is looked at, so no onset is given. A clear window, in which it stays under 1 just above the plasmon, is looked for only where the plasmon lies under 5 eV.", "At 633 nm, by axis, ε is −18 + 13i along a, −18 + 14i along b and 24 + 23i perpendicular to the ab plane. Depending on the polarisation, the reflectance runs from 53 to 78%, a contrast of 25 points.", "The absorption of a small sphere of it in water has no strong, clear peak between 0.5 and 5 eV, but rises to 132 μm² per μm³ by 5 eV. The sphere's plasmon needs ε₁ near −3.5 and a small ε₂.", "From 1.11 eV to 1.97 eV the crystal is hyperbolic: ε₁ is negative for one polarisation and positive for another, and in both larger in size than ε₂. The loss matters least at 1.48 eV, where ε is −42 + 22i along a and 22 + 13i perpendicular to the ab plane. Its lower end is set by the negative ε₁, and just beyond it ε is −96 + 97i along b. Its upper end is set by the positive ε₁, and just beyond it ε is 24 + 24i perpendicular to the ab plane.", "The remaining notes are on the crystal's structure and ground state.", "The crystal's structure is within 0.1 Å of space group Cmcm.", "Another structure of this formula, one built by analogy with a form of TlSbTe₂, in space group R-3m, lies 20 meV per atom below the crystal."]}, "run_times": {"this_property": ["r²SCAN+rVV10 single point with independent-particle optics (8 atoms, 240 k-points, 68 empty bands): 16 min on 16 vCPUs (AMD EPYC)."]}}